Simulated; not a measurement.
{"formula": "CaAlO(BO3)", "space_group": "Ccc2", "property": "dielectric response", "method": {"name": "r²SCAN perturbation theory, at 0 K", "program": "dft", "known_error": "In our tests against measurements, in r²SCAN, electronic permittivities of main-group and closed-shell compounds were typically 4% too high (65 crystals), and static ones under 20 were 4% off (85, mostly measured at room temperature)."}, "notes": ["The indices and the reflectance, at normal incidence, hold well below the gap and above the vibrations, and the polarisability is by Clausius and Mossotti's relation. A single permittivity is a mean over directions, and the single index and the reflectance follow from the mean electronic permittivity. The principal indices are listed lowest first, and the birefringence is their spread.", "Tensors have x along a and y in the plane of a and b, and a Born tensor is that of the atom at its site's listed position, with a row for each direction of the field. An element's sites are numbered in the structure's order.", "The listed frequencies are harmonic, at Γ and transverse, with each degenerate set given once. Stability away from Γ wasn't calculated.", "The static permittivity is for a cell that keeps its shape, so it leaves out any part from a piezoelectric strain.", "The remaining notes are on the crystal's structure and ground state.", "The gap in r²SCAN is typically 20 to 30% too narrow, by our tests."], "structure": {"cell": {"a": 8.259, "b": 15.232, "c": 5.751}, "sites": [["Ca", "8d", 0.1426, 0.093, 0], ["Al", "8d", 0.0136, 0.294, 0.2713], ["B", "8d", 0.2368, 0.39, 0.5342], ["O", "8d", 0.0316, 0.2332, 0.018], ["O", "8d", 0.131, 0.0579, 0.5632], ["O", "8d", 0.1511, 0.3671, 0.7316], ["O", "8d", 0.1881, 0.3611, 0.3169]], "relaxed_in": "r²SCAN", "starting_structure": "a measured one from the Crystallography Open Database"}, "values": {"static_permittivity": 6.5, "electronic_permittivity": 2.55, "ionic_permittivity": 3.95, "refractive_index": 1.6, "principal_refractive_indices": [1.576, 1.595, 1.621], "birefringence": 0.045, "reflectance_below_the_gap": 0.053, "electronic_polarisability_Å3_per_formula_unit": 7.36, "static_permittivity_tensor": [[5.64, 0, 0], [0, 5.39, 0], [0, 0, 8.47]], "electronic_permittivity_tensor": [[2.54, 0, 0], [0, 2.48, 0], [0, 0, 2.63]], "born_charges_e": [{"site": "Ca", "mean": 2.34, "tensor": [[2.19, 0.06, -0.06], [0.06, 2.51, 0], [-0.06, 0.01, 2.32]]}, {"site": "Al", "mean": 2.57, "tensor": [[2.69, -0.03, 0.17], [0.01, 2.28, 0.02], [0.28, -0.01, 2.75]]}, {"site": "B", "mean": 2.02, "tensor": [[2.06, 1.03, -0.03], [1.08, 1.42, 0.2], [-0.06, 0.21, 2.57]]}, {"site": "O1", "mean": -1.74, "tensor": [[-1.41, 0.19, -0.02], [0.21, -1.81, -0.02], [-0.05, -0.02, -2.01]]}, {"site": "O2", "mean": -1.78, "tensor": [[-1.99, -0.52, 0.02], [-0.52, -1.89, -0.01], [0.03, 0.01, -1.47]]}, {"site": "O3", "mean": -1.71, "tensor": [[-1.9, -0.67, 0.38], [-0.65, -1.24, 0.2], [0.4, 0.22, -1.99]]}, {"site": "O4", "mean": -1.7, "tensor": [[-1.65, -0.57, -0.28], [-0.51, -1.27, -0.31], [-0.25, -0.32, -2.18]]}], "infrared_active_frequencies_cm-1": [89, 105, 129, 130, 138, 142, 166, 169, 172, 187, 201, 210, 216, 226, 231, 238, 249, 253, 257, 271, 294, 294, 309, 313, 321, 324, 344, 353, 354, 401, 419, 422, 424, 485, 503, 555, 652, 656, 675, 687, 706, 713, 743, 744, 745, 758, 765, 766, 819, 832, 832, 994, 995, 997, 1244, 1248, 1274, 1312, 1336, 1383], "permittivity_that_each_adds": [0.0, 0.6, 0.09, 0.0, 0.0, 0.01, 0.01, 0.49, 0.02, 0.03, 0.14, 0.04, 0.0, 0.09, 0.04, 0.23, 0.41, 0.02, 0.0, 0.0, 0.03, 0.0, 0.01, 0.0, 0.38, 0.13, 0.0, 0.0, 0.23, 0.01, 0.03, 0.0, 0.0, 0.01, 0.0, 0.21, 0.0, 0.0, 0.06, 0.0, 0.13, 0.01, 0.05, 0.0, 0.0, 0.01, 0.0, 0.01, 0.0, 0.0, 0.14, 0.02, 0.0, 0.01, 0.0, 0.12, 0.01, 0.08, 0.05, 0.0], "other_optical_frequencies_cm-1": [83, 120, 168, 181, 193, 235, 245, 292, 324, 401, 417, 441, 590, 669, 718, 739, 770, 825, 997, 1287, 1336], "highest_polar_longitudinal_frequency_cm-1": 1389}, "ground_state": {"method": "r²SCAN", "program": "dft", "energy_above_hull_meV_per_atom": 10, "magnetic_order": "none"}, "notes_on_the_results": {"notes": ["Of the 3.95 that the ions add to the mean permittivity, 0.60 comes from the vibration at 105 cm⁻¹ (kinetic energy 73% O and 16% Al), 0.49 from that at 169 cm⁻¹ (53% Ca, 30% O and 17% Al) and 0.41 from that at 249 cm⁻¹ (59% Ca and 35% O). The polar vibrations' mean frequency, weighted by what each adds and taken over inverse squares, is 193 cm⁻¹.", "The lowest optical vibration's kinetic energy is 71% O, 16% Ca and 13% B, and the highest one's 71% B and 29% O."]}, "run_times": {"this_property": ["r²SCAN DFPT Γ-point phonons, permittivity and Born charges with their ground state (28 atoms, 24 k-points, further k-points of its own for the field's response): 74 s on 16 vCPUs (AMD EPYC)."]}}